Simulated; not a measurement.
{"formula": "CsAuI3", "space_group": "I4/mmm", "property": "relaxed structure and ground state", "method": {"name": "r²SCAN0", "program": "dft", "in_general": "The crystal is relaxed with density functional theory in a plane-wave PAW code, using r²SCAN0, a hybrid of r²SCAN with a quarter of exact exchange, with spin. DFT starts from a learned potential's guess (PET-MAD or PET-OMat) where that lies near the starting structure, and from the starting structure too where the guess goes far. A few collinear magnetic orders are tried wherever a moment survives, and the relaxation keeps the starting symmetry unless such an order lowers it. All this is at 0 K, for perfectly ordered crystals, without zero-point energy, spin–orbit coupling, a Hubbard U or long-range dispersion forces. Here r²SCAN relaxes each crystal first and searches its magnetic orders. r²SCAN0 then relaxes it again on a coarser k-mesh, and its energy is corrected to the usual mesh by the change that r²SCAN shows between the two. In HSE06, where we tested it, that leaves an error of about 2 meV per atom in an insulator, and up to 20 in a metal. Where both functionals give a crystal no moments and a gap of over 0.15 eV, and r²SCAN shows that the coarser mesh displaces its structure, that is corrected in the same way.", "caveats": ["Spin–orbit coupling, which is left out, may narrow this gap. In our tests on 207 iodides, pooled over methods from PBE and r²SCAN to hybrids and G₀W₀, it took 0.2 eV off the gap in the median, and up to 0.5."]}, "values": {"volume_Å3_per_atom": 43.29, "density_g_per_cm3": 5.45, "formation_energy_eV_per_atom": -0.883, "band_gap_eV": 2.04, "least_direct_gap_eV": 2.06, "magnetic_order": "none"}, "structure": {"cell": {"a": 8.398, "c": 12.274}, "sites": [["Cs", "4d", 0, 0.5, 0.25], ["Au", "2a", 0, 0, 0], ["Au", "2b", 0, 0, 0.5], ["I", "4e", 0, 0, 0.2105], ["I", "8h", 0.2772, 0.2772, 0]], "relaxed_in": "r²SCAN0", "starting_structure": "a measured one from the Crystallography Open Database", "before_relaxation": {"space_group": "I4/mmm", "cell": {"a": 8.284, "c": 12.092}, "sites": [["Cs", "4d", 0, 0.5, 0.25], ["Au", "2a", 0, 0, 0], ["Au", "2b", 0, 0, 0.5], ["I", "4e", 0, 0, 0.2139], ["I", "8h", 0.2742, 0.2742, 0]]}}, "measured": ["Measured at 297 K: a = 8.284 Å and c = 12.092 Å (Matsushita et al., Acta Crystallographica C, 1997; COD 2006239). The relaxed volume is 4.3% larger. In the measured cell, the relaxed fractional coordinates put every atom within 0.05 Å of its measured place."], "notes_on_the_results": {"notes": ["Relaxed CsAuI₃: space group I4/mmm, 10 atoms in the primitive cell, 43.29 Å³ per atom, 5.45 g/cm³", "Neighbours: Cs has 12 I (4 at 4.23 and 8 at 4.28 Å) [CsI₁₂ cuboctahedron]. Au1 has 6 I (2 at 2.58 and 4 at 3.29 Å, the nearest two 180° apart). Au2 has 6 I (4 at 2.65 and 2 at 3.55 Å) [AuI₄ square]. I1 has 2 Au at 2.58 and 3.55 Å (180° apart) and 4 Cs at 4.23 Å. I2 has 2 Au at 2.65 and 3.29 Å (180° apart) and 4 Cs at 4.28 Å.", "Formation energy: −0.883 eV per atom, from bcc Cs (space group Im-3m), fcc Au (space group Fm-3m) and solid I₂ (space group Cmce).", "Magnetism: no moments.", "r²SCAN had relaxed the crystal to 42.80 Å³ per atom.", "Band gap (r²SCAN0): 2.04 eV, indirect, from a point near k = (0.44, 0, 0.09) to a point near k = (0.49, 0, 0). At their nearest, the two edges' k-points lie 0.06 Å⁻¹ apart. The least direct gap is 2.06 eV, at a point near k = (0.47, 0, 0.07). Spin–orbit coupling, which is left out, may narrow this gap. In our tests on 207 iodides, pooled over methods from PBE and r²SCAN to hybrids and G₀W₀, it took 0.2 eV off the gap in the median, and up to 0.5. On this structure r²SCAN's gap is 1.05 eV, and its least direct gap is 1.06 eV. Here k is in the reciprocal axes of the conventional cell."]}, "run_times": {"this_calculation": ["r²SCAN single point, 3 runs (10 atoms): from 10 s (3×3×3 k-mesh, spin-polarised) to 26 s (128 k-points) on 4 vCPUs (Intel Xeon), summing to 47 s.", "r²SCAN relaxation, 2 runs (10 atoms): 12 s (3×3×3 k-mesh, 6 steps) and 18 s (5×5×5 k-mesh, 2 steps) on 4 vCPUs.", "r²SCAN0 relaxation (10 atoms, 3×3×3 k-mesh, 5 steps): 77 s on 16 vCPUs (AMD EPYC).", "r²SCAN single point with band energies, 3 runs (10 atoms, 3×3×3 k-mesh): from 11 s (bands at 23 k-points) to 30 s (bands at 38 k-points) on 4 vCPUs, summing to 62 s.", "r²SCAN0 single point with band energies (10 atoms, 75 k-points, bands at 4 k-points): 56 s on 16 vCPUs (AMD EPYC).", "Together these used 45 vCPU-minutes."]}}